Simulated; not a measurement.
{"formula": "Sr(VO)2(PO4)2", "space_group": "Fdd2", "property": "refractive index and optical absorption", "method": {"name": "r²SCAN+U by independent particles, moved to HSE06's gap, without excitons, local fields, phonons or spin–orbit coupling", "program": "dft", "known_error": "We have no test on magnets, and in our tests on 54 other crystals with direct gaps over 1.2 eV, it missed the refractive index measured below the gap by 3% on average."}, "notes": ["In a magnet one shift for all transitions is crude, and those within an ion's own shell, which colour many such crystals, are missing.", "The onsets share the error of HSE06's gap. In our tests on seven magnetic oxides of Ti or V, HSE06's gap was 0.9 to 2.2 eV wider than the measured one.", "The remaining notes are on the crystal's structure and ground state.", "r²SCAN+U can choose the wrong magnetic order, or give one to a crystal that really has none.", "A U can give moments to a compound with one d electron that really has none, as it does the metal SrVO₃, and VO₂, whose ions really pair."], "caution": "The crystal's structure or ground state is in some doubt; see the notes after the results.", "values": {"refractive_index_at_long_wavelengths": 1.88, "electronic_permittivity": 3.54, "refractive_index_at_589_nm": 1.92, "refractive_index_at_589_nm_by_polarisation": {"along a": 2.02, "along b": 1.84, "along c": 1.9}, "birefringence_at_long_wavelengths": 0.158, "birefringence_at_589_nm": 0.175, "abbe_number": 30, "onset_of_direct_absorption_at_1_per_μm_eV": 3.5, "onset_above_band_gap_eV": 0.28, "onset_of_direct_absorption_at_10_per_μm_eV": 5.06, "direct_absorption_at_589_nm_per_μm": 0, "efficiency_of_an_ideal_solar_cell_0.5_μm_thick_by_direct_absorption_percent": 1.2}, "structure": {"cell": {"a": 11.894, "b": 15.987, "c": 7.257}, "sites": [["Sr", "8a", 0, 0, 0], ["V", "16b", 0.1108, 0.1185, 0.6052], ["P", "16b", 0.0001, 0.2094, 0.9949], ["O", "16b", 0.002, 0.084, 0.4934], ["O", "16b", 0.0102, 0.151, 0.8274], ["O", "16b", 0.0132, 0.3469, 0.6659], ["O", "16b", 0.103, 0.2324, 0.485], ["O", "16b", 0.1055, 0.2654, 0.0053]], "relaxed_in": "r²SCAN+U (U = 1 eV on V)", "starting_structure": "a measured one from the Crystallography Open Database"}, "ground_state": {"method": "r²SCAN+U", "program": "dft", "energy_above_hull_meV_per_atom": 0, "magnetic_order": "ferromagnetic", "kind_of_order_is_decided_in_this_method": false}, "notes_on_the_results": {"notes": ["Every transition is moved up by 1.60 eV, which makes the least direct gap 3.25 eV, as in HSE06. The band gap in HSE06 is 3.23 eV, and without phonons nothing is absorbed between the two.", "The transition across r²SCAN+U's least direct gap, at Γ, is forbidden or nearly so: its Kane energy 2|p|²/m is under 0.01 eV. The first transition at that point whose mean Kane energy is 1 eV or more lies 2.47 eV higher.", "Some polarisation reaches 1 per μm at 3.46 eV, and at 3.64 eV all of them do, a spread of 0.18 eV. By axis, it is first reached at 3.64 eV along a, 3.50 eV along b and 3.46 eV along c.", "Up to 10 eV, the mean ε₂, smoothed, has peaks of 2.9 at 5.8 eV, 3.8 at 6.8 eV and 2.7 at 8.6 eV.", "The remaining notes are on the crystal's structure and ground state.", "The magnetic order is undecided, since the lowest states are too close to rank with confidence.", "The gap depends on the order: in r²SCAN+U and on the same k-points, another state, with opposed spins and no net moment, has a gap that is 0.12 eV wider."]}, "run_times": {"this_property": ["HSE06 single point with band energies (30 atoms, 3×3×3 k-mesh, bands at 5 k-points, spin-polarised): 2.4 min on 16 vCPUs (AMD EPYC).", "r²SCAN+U single point with independent-particle optics, 2 runs (30 atoms, 135 k-points, spin-polarised): 90 s (1 k-point for the optics, 71 empty bands) and 15 min (110 empty bands) on 16 vCPUs (AMD EPYC).", "Together these used 5.0 vCPU-hours."]}}